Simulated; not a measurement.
{"material": "amorphous SiO₂/largely crystalline HfO₂ with an oxide layer of 50% Ta and 50% W, at 3.6×10¹⁴ cations/cm²", "family": "thinner and thicker dipole layers between amorphous silica and largely crystalline hafnia", "design": {"dopant": "W", "codopant": "Ta", "share": 50, "cations": 4}, "added_cations_1e14_per_cm2": {"Ta": 1.81, "W": 1.81}, "method": "Learned potentials made this structure. NEP89 quenched the two films, and PET-MAD relaxed them, and then, with every mass set to 25 u, melted the middle of the stack at 5000 K, held it at 3200 K for 4.5 ps, cooled it to 1400 K in 9 ps and then to 100 K, and relaxed it. r²SCAN at 500 eV (PAW, Γ point, dipole correction) then relaxed it for up to 12 steps, towards 0.12 eV/Å. Atoms tagged 0 stayed where the potentials put them, and those tagged 2 moved as one body. The undoped stacks' and crystalline oxides' values were calculated beforehand in the DFT code, with the same PAW files. A threshold shift is the vacuum step of a blank, which is the same stack with a layer of HfO₂, less this stack's. The blank's layer has as many cations as this one. What HSE06 adds to the blank is taken from a blank with eight. No cell was tested for whether bonds still join the silica to the hafnia.", "check_against_measurements": "At this dose the method failed its check. With La, Al and Y, mean shifts from the blank were 0.165 V off, where predicting no shift gives 0.166, though the three came out in the measured order. From the stack with no layer, which wasn't the check's zero, they were 0.05 V off. The measured values were interpolated or scaled from other doses, and the other elements and quantities are unchecked at this one. Measured with Ta alone, in other stacks: about +0.1 V from a cap of unknown dose (Sato et al., VLSI Symposium 2008). No measured shift was compared for W.", "limits": "There is no silicon channel, gate metal or fixed charge, and the layer was put at the interface by hand. The potentials have no explicit long-range electrostatics. PET-MAD's energies favour large dipoles more than r²SCAN's do, so it probably exaggerates differences between layers. The slab's free faces can set its gap. The melt's height is fixed by an assumed volume for each oxide, which the added thickness mostly repeats.", "note": "This is one small glass. Its step scatters from glass to glass by 0.6 to 1.2 V, depending on the layer, so only the mean of many is a prediction. A state's shares are as the DFT code divides it among the atoms, and another division would give other shares.", "zero_of_the_shifts": "The blank only adds HfO₂ to HfO₂, which should shift nothing, yet its vacuum step lies 0.21 ± 0.05 V from that of the stack with no layer, for an unknown cause. So the zero of these shifts is unsure by about that much, and those from the blank were mostly more negative than the measured ones. This layer's mean shift is negative from the blank and positive from the stack with no layer, so the calculation doesn't show which way it moves a threshold.", "threshold_shift_of_all_cells_V": {"mean": -0.165, "standard_error": 0.078, "cells": 126, "mean_from_the_stack_with_no_layer": 0.047}, "r2SCAN": {"vacuum_step_hafnia_less_silica_eV": -1.534, "slab_gap_eV": 2.946, "highest_filled_state_shares": {"Si": 0.01, "O": 0.95, "Hf": 0.04, "W": 0.0, "Ta": 0.0}, "lowest_empty_state_shares": {"Si": 0.01, "O": 0.37, "Hf": 0.06, "W": 0.55, "Ta": 0.01}, "threshold_shift_V": 0.846, "largest_force_left_eV_per_angstrom": 0.107, "dopants": {"Ta": {"effective_coordination_number": 5.26, "oxygen_bond_angstrom": 1.965, "share_of_its_oxygens_on_Si": 0.09, "share_of_its_oxygens_on_Hf": 0.91}, "W": {"effective_coordination_number": 4.52, "oxygen_bond_angstrom": 1.83, "share_of_its_oxygens_on_Si": 0.2, "share_of_its_oxygens_on_Hf": 0.8}}, "Si_O_Si_bridges": 45, "oxygens_on_one_Si": 6, "O_O_bonds": 0}, "structure_from_the_learned_potentials": {"cell_angstrom": [10.5, 10.5, 28.0], "elements": "Si O O O O O O O O O Si O Si O O Si Si Si O O O O Si O O O O O Si O O Si O O O Si Si O O O O O O O O Si O Si O O Si Si Si O Si Si Si Si O O Si O O Si O O O Si O O Si O O O Hf Hf Hf O O Hf Hf O O O O Hf O O O Hf O O Hf O O O Hf O O Hf Hf Hf O Hf O O O O Hf O Hf O O O Hf Hf O O O O Hf O Hf O Hf O O O O Hf O O O O O O O Hf O O O O Hf Hf O W O O O O Ta O O W Ta O O O O", "tags": "101111111000101100001001001001001111110001001000101111111000110011000111211211111111222211121212121221211221222221112122212122121222112111211222111111111111111", "positions_angstrom": [[9.852, 4.036, 12.123], [1.604, 3.578, 8.499], [8.818, 1.612, 9.678], [0.194, 3.502, 10.819], [9.652, 5.661, 12.082], [8.5, 9.555, 9.541], [7.478, 0.609, 11.689], [5.374, 4.953, 10.678], [5.519, 9.548, 10.78], [5.848, 6.997, 8.862], [1.526, 3.075, 6.966], [8.261, 9.441, 5.235], [8.64, 1.666, 11.3], [1.726, 1.472, 6.901], [9.903, 7.558, 14.008], [10.313, 7.091, 12.452], [8.939, 3.014, 5.881], [4.393, 4.19, 6.908], [9.164, 0.213, 7.358], [5.529, 4.785, 5.85], [4.124, 1.11, 10.169], [5.599, 0.946, 6.064], [9.341, 0.075, 5.74], [0.986, 10.186, 13.286], [7.541, 5.536, 7.419], [2.897, 3.779, 6.303], [4.592, 2.843, 12.198], [0.413, 10.182, 5.479], [8.28, 0.438, 8.679], [1.458, 7.127, 12.27], [4.138, 5.215, 8.141], [7.196, 8.347, 5.867], [1.542, 5.557, 10.315], [9.536, 8.218, 11.596], [0.369, 8.087, 9.451], [0.917, 0.519, 11.887], [1.463, 9.287, 9.343], [5.797, 4.67, 13.477], [1.435, 9.415, 7.719], [3.192, 10.084, 5.83], [8.231, 4.339, 5.178], [9.991, 1.219, 12.051], [5.116, 2.912, 7.604], [6.744, 0.899, 8.393], [8.478, 6.929, 9.539], [7.1, 5.345, 5.86], [7.702, 2.66, 6.905], [7.386, 6.855, 8.363], [0.862, 10.405, 10.374], [7.171, 6.848, 5.179], [1.492, 3.989, 10.019], [4.759, 5.944, 9.506], [3.498, 2.121, 11.254], [8.451, 3.192, 11.892], [4.364, 10.077, 9.707], [9.338, 8.237, 9.988], [6.432, 9.936, 12.118], [1.708, 10.411, 6.462], [7.702, 8.119, 7.397], [9.097, 1.572, 5.089], [4.845, 4.477, 12.199], [6.886, 8.332, 16.725], [4.488, 10.1, 8.059], [6.295, 1.896, 7.202], [2.993, 9.205, 9.874], [2.268, 1.408, 12.013], [5.653, 8.899, 5.885], [4.717, 10.113, 6.45], [10.487, 3.394, 6.392], [2.885, 3.395, 10.518], [2.547, 6.246, 11.385], [3.671, 6.828, 10.343], [4.596, 5.962, 22.91], [1.043, 5.966, 19.305], [6.884, 7.687, 18.597], [6.034, 9.466, 21.384], [9.976, 8.1, 18.46], [7.655, 10.396, 14.939], [10.334, 4.335, 17.673], [7.495, 0.833, 18.789], [2.823, 7.418, 18.86], [2.822, 1.484, 14.941], [1.193, 10.463, 16.909], [6.069, 5.952, 19.337], [2.154, 5.964, 22.859], [0.784, 2.465, 21.378], [9.846, 9.464, 22.91], [4.92, 0.715, 21.092], [3.389, 5.48, 18.67], [10.435, 3.709, 15.451], [0.093, 1.716, 15.257], [10.169, 7.715, 21.096], [4.841, 9.7, 17.618], [4.921, 7.714, 21.097], [6.108, 9.543, 19.259], [10.17, 4.215, 21.094], [7.818, 8.151, 14.893], [2.154, 2.465, 22.852], [4.891, 4.286, 16.532], [8.7, 4.213, 22.487], [6.037, 2.464, 21.389], [5.251, 4.262, 18.553], [9.846, 5.964, 22.91], [6.66, 4.486, 15.291], [3.28, 9.461, 18.954], [4.92, 4.213, 21.096], [2.196, 0.712, 20.897], [7.147, 4.39, 17.536], [0.785, 5.965, 21.384], [2.154, 9.468, 22.857], [3.448, 4.212, 22.485], [7.405, 2.467, 22.866], [7.448, 4.21, 20.903], [6.372, 0.608, 17.12], [3.679, 2.642, 16.414], [8.646, 4.267, 18.748], [7.448, 0.72, 20.903], [5.572, 2.276, 15.22], [7.447, 7.714, 20.902], [4.595, 9.464, 22.908], [3.448, 0.713, 22.482], [3.502, 3.112, 18.463], [6.034, 5.963, 21.386], [7.01, 8.706, 13.028], [3.449, 7.713, 22.486], [7.405, 9.468, 22.857], [8.684, 6.578, 18.694], [2.198, 4.216, 20.898], [0.785, 9.41, 19.324], [8.699, 7.714, 22.486], [9.848, 2.463, 22.907], [10.169, 0.714, 21.092], [4.654, 7.691, 17.958], [1.925, 3.649, 16.611], [4.595, 2.462, 22.911], [1.149, 2.46, 19.226], [1.362, 7.564, 17.369], [1.999, 0.513, 18.676], [7.405, 5.965, 22.859], [8.556, 9.414, 18.675], [6.104, 2.482, 19.284], [2.197, 7.714, 20.902], [0.785, 9.464, 21.382], [8.7, 0.714, 22.487], [0.162, 3.793, 13.488], [0.685, 7.469, 15.587], [4.795, 9.78, 15.546], [8.5, 3.764, 15.299], [0.927, 5.753, 15.283], [5.539, 0.304, 13.241], [1.354, 0.403, 15.058], [3.636, 0.884, 17.457], [1.845, 8.634, 14.988], [5.998, 0.513, 15.025], [1.78, 4.194, 18.551], [3.419, 5.321, 12.408], [7.291, 6.326, 15.05], [8.784, 2.286, 18.751], [9.598, 8.134, 16.365]]}, "structure_after_r2SCAN": {"cell_angstrom": [10.5, 10.5, 28.0], "elements": "Si O O O O O O O O O Si O Si O O Si Si Si O O O O Si O O O O O Si O O Si O O O Si Si O O O O O O O O Si O Si O O Si Si Si O Si Si Si Si O O Si O O Si O O O Si O O Si O O O Hf Hf Hf O O Hf Hf O O O O Hf O O O Hf O O Hf O O O Hf O O Hf Hf Hf O Hf O O O O Hf O Hf O O O Hf Hf O O O O Hf O Hf O Hf O O O O Hf O O O O O O O Hf O O O O Hf Hf O W O O O O Ta O O W Ta O O O O", "tags": "101111111000101100001001001001001111110001001000101111111000110011000111211211111111222211121212121221211221222221112122212122121222112111211222111111111111111", "positions_angstrom": [[9.766, 4.062, 11.994], [1.604, 3.578, 8.499], [8.823, 1.617, 9.651], [0.107, 3.516, 10.705], [9.58, 5.684, 11.944], [8.489, 9.546, 9.513], [7.454, 0.577, 11.62], [5.342, 4.912, 10.626], [5.528, 9.488, 10.664], [5.848, 6.997, 8.862], [1.526, 3.075, 6.966], [8.261, 9.441, 5.235], [8.596, 1.662, 11.263], [1.726, 1.472, 6.901], [9.845, 7.514, 13.894], [10.282, 7.084, 12.348], [8.939, 3.014, 5.881], [4.393, 4.19, 6.908], [9.164, 0.213, 7.358], [5.529, 4.785, 5.85], [4.105, 1.08, 10.179], [5.599, 0.946, 6.064], [9.341, 0.075, 5.74], [0.903, 10.042, 13.109], [7.541, 5.536, 7.419], [2.897, 3.779, 6.303], [4.532, 2.82, 12.183], [0.413, 10.182, 5.479], [8.28, 0.438, 8.679], [1.427, 7.109, 12.22], [4.138, 5.215, 8.141], [7.196, 8.347, 5.867], [1.54, 5.548, 10.29], [9.531, 8.254, 11.537], [0.37, 8.056, 9.421], [0.847, 0.492, 11.794], [1.443, 9.274, 9.322], [5.793, 4.652, 13.368], [1.435, 9.415, 7.719], [3.192, 10.084, 5.83], [8.231, 4.339, 5.178], [9.953, 1.237, 12.014], [5.116, 2.912, 7.604], [6.744, 0.899, 8.393], [8.487, 6.915, 9.523], [7.1, 5.345, 5.86], [7.702, 2.66, 6.905], [7.386, 6.855, 8.363], [0.794, 10.429, 10.269], [7.171, 6.848, 5.179], [1.46, 3.985, 10.004], [4.752, 5.945, 9.488], [3.445, 2.082, 11.248], [8.376, 3.196, 11.816], [4.337, 10.057, 9.686], [9.335, 8.237, 9.937], [6.415, 9.878, 12.002], [1.708, 10.411, 6.462], [7.702, 8.119, 7.397], [9.097, 1.572, 5.089], [4.804, 4.446, 12.134], [6.78, 8.233, 16.509], [4.488, 10.1, 8.059], [6.295, 1.896, 7.202], [2.958, 9.204, 9.887], [2.2, 1.362, 11.976], [5.653, 8.899, 5.885], [4.717, 10.113, 6.45], [10.487, 3.394, 6.392], [2.824, 3.362, 10.534], [2.539, 6.239, 11.358], [3.666, 6.828, 10.328], [4.404, 5.882, 22.667], [0.858, 5.879, 19.077], [6.742, 7.608, 18.374], [5.843, 9.385, 21.14], [9.837, 7.988, 18.282], [7.592, 10.328, 14.775], [10.217, 4.245, 17.457], [7.374, 0.742, 18.568], [2.714, 7.341, 18.652], [2.8, 1.349, 14.744], [1.055, 10.373, 16.69], [5.883, 5.888, 19.104], [1.963, 5.884, 22.616], [0.593, 2.384, 21.135], [9.655, 9.384, 22.667], [4.728, 0.635, 20.849], [3.23, 5.394, 18.45], [10.373, 3.623, 15.269], [0.076, 1.648, 14.996], [9.977, 7.634, 20.852], [4.684, 9.63, 17.397], [4.73, 7.633, 20.853], [5.947, 9.465, 19.032], [9.979, 4.135, 20.851], [7.765, 8.052, 14.74], [1.963, 2.384, 22.608], [4.779, 4.207, 16.328], [8.509, 4.132, 22.244], [5.846, 2.384, 21.145], [5.106, 4.18, 18.342], [9.655, 5.883, 22.666], [6.632, 4.389, 15.169], [3.124, 9.379, 18.75], [4.729, 4.132, 20.852], [2.004, 0.631, 20.653], [7.028, 4.315, 17.357], [0.594, 5.885, 21.141], [1.963, 9.387, 22.613], [3.256, 4.131, 22.241], [7.214, 2.386, 22.623], [7.257, 4.129, 20.66], [6.242, 0.511, 16.924], [3.58, 2.562, 16.197], [8.536, 4.206, 18.555], [7.256, 0.639, 20.66], [5.534, 2.195, 15.047], [7.256, 7.633, 20.659], [4.404, 9.383, 22.664], [3.257, 0.632, 22.238], [3.37, 3.03, 18.242], [5.843, 5.882, 21.142], [6.97, 8.624, 12.881], [3.258, 7.632, 22.242], [7.213, 9.387, 22.613], [8.524, 6.467, 18.497], [2.006, 4.135, 20.654], [0.601, 9.364, 19.096], [8.508, 7.633, 22.243], [9.657, 2.382, 22.664], [9.977, 0.633, 20.849], [4.507, 7.623, 17.709], [1.823, 3.549, 16.39], [4.404, 2.381, 22.667], [0.995, 2.376, 18.991], [1.254, 7.518, 17.217], [1.852, 0.425, 18.457], [7.214, 5.885, 22.615], [8.395, 9.291, 18.484], [5.939, 2.383, 19.048], [2.006, 7.633, 20.658], [0.594, 9.384, 21.139], [8.509, 0.633, 22.243], [0.106, 3.83, 13.336], [0.63, 7.405, 15.427], [4.706, 9.689, 15.342], [8.437, 3.602, 15.157], [0.896, 5.694, 15.144], [5.459, 0.223, 13.071], [1.308, 0.299, 14.856], [3.494, 0.809, 17.258], [1.819, 8.548, 14.831], [5.93, 0.428, 14.854], [1.639, 4.106, 18.327], [3.397, 5.307, 12.381], [7.349, 6.202, 14.923], [8.634, 2.217, 18.568], [9.515, 8.05, 16.211]]}, "run_times": ["melt and quench of 2 cells with the learned potential PET-MAD, 64 runs (159 atoms): 2,509 to 5,052 s each on 4 vCPUs (AMD EPYC, Intel Xeon).", "r²SCAN relaxation, 128 runs (159 atoms): 104 to 680 s each on 16 vCPUs (AMD EPYC, Intel Xeon).", "HSE06 single point, 4 runs (159 atoms): 399 to 726 s each on 16 vCPUs (AMD EPYC)."]}